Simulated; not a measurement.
{"formula": "Ba2Pb2YCu3O8", "space_group": "P222_1", "property": "band gap", "method": {"name": "HSE06, without phonons or spin–orbit coupling, but for the values that name the coupling", "program": "dft", "known_error": "In our tests on nine magnetic oxides of copper, HSE06's gap was always wider than the measured one, by 1.4 eV on average."}, "notes": ["That is with the moments along c, and is only an estimate, since a magnet's band edges may be other states in the two methods.", "Coordinates of k are in the reciprocal axes of the conventional cell.", "The remaining notes are on the crystal's structure and ground state.", "r²SCAN binds monovalent Cu in oxides too weakly against divalent Cu and the metal, by about 0.1 eV for each Cu atom in our test against measurement. So it makes Cu₂O unstable against CuO and Cu, though the real one is stable.", "r²SCAN can choose the wrong magnetic order, or give one to a crystal that really has none."], "caution": "The crystal's structure or ground state is in some doubt; see the notes after the results.", "structure": {"cell": {"a": 5.436, "b": 16.364, "c": 5.49}, "sites": [["Ba", "4e", 0.2505, 0.2226, 0.0009], ["Pb", "4e", 0.2396, 0.3895, 0.4878], ["Y", "2a", 0.25, 0, 0], ["Cu", "2b", 0.2335, 0.5, 0], ["Cu", "4e", 0.2499, 0.0977, 0.5002], ["O", "2c", 0, 0.0876, 0.25], ["O", "2c", 0, 0.9128, 0.25], ["O", "2d", 0.5, 0.0876, 0.25], ["O", "2d", 0.5, 0.9129, 0.25], ["O", "4e", 0.2214, 0.3901, 0.067], ["O", "4e", 0.2486, 0.2561, 0.5027]], "relaxed_in": "r²SCAN", "starting_structure": "a calculated one from the Materials Project"}, "values": {"band_gap_eV": 2.05, "gap_type": "indirect, but nearly direct", "valence_top_at": "zone-boundary point k = (0.5, 0, 0.5)", "conduction_bottom_at": "zone-boundary point k = (0.5, 0.5, 0.5)", "least_direct_gap_eV": 2.06, "least_direct_gap_at": "zone-boundary point k = (0.5, 0, 0.5)", "band_gap_with_spin_orbit_eV": 1.97, "sizes_of_the_largest_moments_within_atomic_spheres_μB": {"Cu": 0.67}}, "ground_state": {"method": "r²SCAN", "program": "dft", "energy_above_hull_meV_per_atom": 1, "band_gap_eV": 0.41, "band_gap_with_spin_orbit_eV": 0.34, "magnetic_order": "antiferromagnetic"}, "notes_on_the_results": {"notes": ["At their nearest, the two edges' k-points lie 0.19 Å⁻¹ apart.", "The gap with spin–orbit coupling is HSE06's, less the 0.08 eV that the coupling takes from the gap in r²SCAN on this structure.", "The coupling changes the ground state's gap by at most a third, and on average narrows its direct gaps by under a third of the least one, so the bands are taken not to be inverted by it.", "The remaining notes are on the crystal's structure and ground state.", "The ground state's band edges weren't searched for again with spin–orbit coupling, so its gap with that may be too wide."]}, "run_times": {"this_property": ["HSE06 single point with band energies (32 atoms, 18 k-points, bands at 7 k-points, spin-polarised): 1.7 min on 32 vCPUs (AMD EPYC)."]}}